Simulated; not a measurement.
{"formula": "HfNb3Zn8", "space_group": "P3m1", "property": "relaxed structure and formation energy", "method": {"name": "r²SCAN", "program": "dft", "known_error": "On alloys and other crystals with few anions or none in our tests, it missed measured formation enthalpies by 0.05 eV per atom and volumes by 1.5% on average. Its competing phases and elements may have used any of our builds. Put on one zero, their energies agreed within 0.13 meV per atom in nine of ten, but about one magnetic run in fifty ended in another state."}, "notes": ["A learned potential took the relaxation's first steps, and DFT finished it. No distortion of lower symmetry was looked for, except any that an order of spins or orbitals brings, so the crystal may be unstable against one.", "The values with spin–orbit coupling rest on a further run, with no atom moved and the spins started along c. All the others leave it out.", "The hull is built from a list of measured and predicted phases of these elements, in the same method. Most of those were relaxed by a learned potential and then loosely by DFT, which in a few left the potential's cell as it was.", "In our tests the cohesive energies of 22 transition metals missed by 0.4 eV per atom on average, and a compound carries its elements' errors in proportion.", "The states at the Fermi level are averaged over about 0.1 eV.", "A label such as Nb1 counts that element's sites, in the structure's order.", "The formation energy is relative to hcp Hf, bcc Nb and hcp Zn.", "Our list of phases has no other structure of this formula, so none was compared.", "r²SCAN can give a metal moments that are too large, or that the real one lacks, and can choose the wrong order."], "structure": {"cell": {"a": 5.069, "c": 8.142}, "sites": [["Hf", "1a", 0, 0, 0], ["Nb", "1a", 0, 0, 0.3664], ["Nb", "1b", "1/3", "2/3", 0.5007], ["Nb", "1b", "1/3", "2/3", 0.859], ["Zn", "1c", "2/3", "1/3", 0.4313], ["Zn", "1c", "2/3", "1/3", 0.9304], ["Zn", "3d", 0.4941, 0.5059, 0.1853], ["Zn", "3d", 0.8386, 0.1614, 0.6784]], "relaxed_in": "r²SCAN", "before_relaxation": {"source": "a calculated one from the Alexandria database", "space_group": "P3m1", "cell": {"a": 5.121, "c": 8.192}, "sites": [["Hf", "1a", 0, 0, 0], ["Nb", "1a", 0, 0, 0.3691], ["Nb", "1b", "1/3", "2/3", 0.5004], ["Nb", "1b", "1/3", "2/3", 0.8545], ["Zn", "1c", "2/3", "1/3", 0.4308], ["Zn", "1c", "2/3", "1/3", 0.9301], ["Zn", "3d", 0.4937, 0.5063, 0.1834], ["Zn", "3d", 0.8389, 0.1611, 0.6792]]}}, "values": {"formation_energy_eV_per_atom": -0.231, "energy_above_hull_meV_per_atom": 15, "cohesive_energy_eV_per_atom": 3.35, "band_gap_eV": 0.0, "states_at_fermi_level_per_eV_per_atom": 0.49, "unenhanced_sommerfeld_coefficient_mJ_per_K2_per_mol_of_atoms": 1.15, "density_g_per_cm3": 8.98, "volume_Å3_per_atom": 15.1, "magnetic_order": "antiferromagnetic", "kind_of_order_is_decided_in_this_method": true, "net_moment_μB_per_formula_unit": 0.0, "formation_energy_with_spin_orbit_eV_per_atom": -0.231, "band_gap_with_spin_orbit_eV": 0.0, "states_at_fermi_level_with_spin_orbit_per_eV_per_atom": 0.49, "dimensions_of_bonding": 3, "is_polar": true, "nearest_neighbours_Å": {"Zn–Zn": 2.45, "Nb–Zn": 2.91, "Nb–Nb": 2.92, "Hf–Zn": 2.95}, "neighbours": {"Hf": "12 Zn (6 at 2.95 and 6 at 2.98 Å) and 4 Nb (1 at 2.98 and 3 at 3.14 Å)", "Nb1": "12 Zn (3 at 2.91, 6 at 2.93 and 3 at 2.97 Å), 1 Hf at 2.98 Å and 3 Nb at 3.12 Å", "Nb2": "4 Nb (1 at 2.92 and 3 at 3.12 Å) and 12 Zn (6 at 2.92, 3 at 2.93 and 3 at 2.98 Å)", "Nb3": "1 Nb at 2.92 Å, 12 Zn (6 at 2.93, 3 at 2.98 and 3 at 3.01 Å) and 3 Hf at 3.14 Å", "Zn1": "6 Zn at 2.51 Å and 6 Nb (3 at 2.97 and 3 at 2.98 Å) [icosahedron]", "Zn2": "6 Zn (3 at 2.55 and 3 at 2.57 Å), 3 Hf at 2.98 Å and 3 Nb at 2.98 Å [icosahedron]", "Zn3": "6 Zn at 2.45 to 2.62 Å, 4 Nb (3 at 2.93 and 1 at 3.01 Å) and 2 Hf at 2.95 Å [icosahedron]", "Zn4": "6 Zn at 2.45 to 2.61 Å, 5 Nb (1 at 2.91, 2 at 2.92 and 2 at 2.93 Å) and 1 Hf at 2.98 Å [icosahedron]"}, "lowest_mixture_of_other_formulas": [{"formula": "NbZn2", "space_group": "P6_3/mmc", "share_of_atoms": 0.75, "formation_energy_eV_per_atom": -0.232, "structure_is_from": "the Materials Project"}, {"formula": "HfZn2", "space_group": "Fd-3m", "share_of_atoms": 0.25, "formation_energy_eV_per_atom": -0.288, "structure_is_from": "the Materials Project"}], "energy_above_that_mixture_meV_per_atom": 15}, "run_times": {"relaxation_and_ground_state": ["The learned potential PET-MAD, first guess at the structure, which DFT may not use (12 atoms): 10 s on 4 vCPUs (AMD EPYC).", "r²SCAN single point, 6 runs (12 atoms): from 17 s (288 k-points, light settings) to 48 s (288 k-points, spin-polarised, light settings) on 4 vCPUs (AMD EPYC), summing to 3.5 min.", "r²SCAN single point, 14 runs (spin-polarised): from 20 s to 4.5 min (both of those: 24 atoms, 144 k-points, light settings) on 16 vCPUs (AMD EPYC), summing to 17 min.", "r²SCAN relaxation, 3 runs (spin-polarised): from 33 s (12 atoms, 288 k-points, 5 steps) to 2.5 min (24 atoms, 300 k-points, 8 steps) on 16 vCPUs (AMD EPYC), summing to 3.9 min.", "r²SCAN single point with band energies (24 atoms, 300 k-points, bands at 95 k-points, spin-polarised): 2.2 min on 16 vCPUs (AMD EPYC).", "r²SCAN single point with density of states (24 atoms, 72 k-points, 576-point k-mesh for the density of states, spin-polarised): 66 s on 16 vCPUs (AMD EPYC).", "r²SCAN+SOC single point with density of states (24 atoms, 72 k-points, 576-point k-mesh for the density of states): 3.2 min on 16 vCPUs (AMD EPYC).", "Together these used 7.4 vCPU-hours."]}}